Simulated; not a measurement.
{"formula": "Ba2Rh4Sb3As", "space_group": "P-4m2", "property": "plasma frequency and Fermi velocity", "method": {"name": "r²SCAN", "program": "The DFT code and BoltzTraP2 26.3.1", "known_error": "In our tests on 28 metals, its plasma frequencies missed the measured ones by 13% in the median and were mostly too high, most of all in the magnets Fe and FeSn, at 1.7 and 2.6 times the measured."}, "notes": ["BoltzTraP2 interpolated the bands from 228 irreducible k-points. The sums over the Fermi surface are at 300 K, without spin–orbit coupling. The plasma frequency is Drude's, unscreened. All electrons are taken to have one mean free path λ, which isn't calculated. Correlations that make electrons heavier are left out.", "These are the figures of the magnetic order that is given, and can change much with that order.", "The remaining notes are on the crystal's structure and ground state.", "The magnetic orders were compared without spin–orbit coupling, which is strong on Rh, and can change which is lowest."], "caution": "The crystal's structure or ground state is in some doubt; see the notes after the results.", "structure": {"cell": {"a": 4.621, "c": 10.538}, "sites": [["Ba", "2g", 0, 0.5, 0.2579], ["Rh", "1a", 0, 0, 0], ["Rh", "1b", 0.5, 0.5, 0], ["Rh", "2g", 0, 0.5, 0.6121], ["Sb", "1c", 0.5, 0.5, 0.5], ["Sb", "2g", 0, 0.5, 0.8725], ["As", "1d", 0, 0, 0.5]], "relaxed_in": "r²SCAN", "starting_structure": "a calculated one from the Alexandria database"}, "values": {"plasma_frequency_eV": 3.78, "rms_fermi_velocity_1e5_m_per_s": 4.82, "resistivity_times_mean_free_path_1e-16_ohm_m2": 17.6, "lowest_plasma_frequency_eV": 2.24, "highest_plasma_frequency_eV": 4.35, "resistivity_times_mean_free_path_along_best_axis_1e-16_ohm_m2": 13.2, "resistivity_times_mean_free_path_along_worst_axis_1e-16_ohm_m2": 54.4, "spin_polarisation_of_current_percent": 9}, "ground_state": {"method": "r²SCAN", "program": "dft", "energy_above_hull_meV_per_atom": 72, "magnetic_order": "ferromagnetic", "kind_of_order_is_decided_in_this_method": false}, "notes_on_the_results": {"notes": ["The plasma frequency is 4.35 eV in the ab plane and 2.24 along c, with a root mean square of 3.78.", "The resistivity times λ is 13.2 × 10⁻¹⁶ Ω m² in the ab plane and 54.4 along c, with a harmonic mean of 17.6.", "The mean plasma frequency is 2.79 eV for the majority spin and 2.55 eV for the minority spin, which add in squares. In these sums the two spins have 0.29 and 0.24 states per eV and atom, with root-mean-square velocities of 4.84 and 4.80 × 10⁵ m/s. With one relaxation time, the current's spin polarisation is 9%, in favour of the majority spin.", "The remaining notes are on the crystal's structure and ground state.", "The magnetic order is undecided, since the lowest states are too close to rank with confidence. DFT often gives a metal weak moments that the real one lacks, so this one's may not be real."]}, "run_times": {"this_property": ["r²SCAN single point with band energies, 5 runs (10 atoms, 512 k-points, spin-polarised): from 30 s (bands at 40 k-points) to 80 s (bands at 320 k-points) on 16 vCPUs (AMD EPYC), summing to 4.9 min.", "BoltzTraP2, band interpolation and Boltzmann transport, 3 runs (10 atoms, 17 bands): from 5 s (40 irreducible k-points) to 7 s (228 irreducible k-points) on 4 vCPUs (AMD EPYC), summing to 18 s.", "Together these used 80 vCPU-minutes."]}}